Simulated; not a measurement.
{"material": "amorphous SiO₂/largely crystalline HfO₂ with an oxide layer of 50% B and 50% Ca", "family": "dipole layers between amorphous silica and largely crystalline hafnia", "design": {"dopant": "Ca", "codopant": "B", "share": 50}, "added_cations_1e14_per_cm2": {"B": 3.63, "Ca": 3.63}, "method": "Learned potentials made this structure. NEP89 quenched the two films, and PET-MAD relaxed them, and then, with every mass set to 25 u, melted the middle of the stack at 5000 K, held it at 3200 K for 4.5 ps, cooled it to 1400 K in 9 ps and then to 100 K, and relaxed it. r²SCAN at 500 eV (PAW, Γ point, dipole correction) then relaxed it for up to 12 steps, towards 0.12 eV/Å. Atoms tagged 0 stayed where the potentials put them, and those tagged 2 moved as one body. The undoped stacks' and crystalline oxides' values were calculated beforehand in the DFT code, with the same PAW files. A threshold shift is the vacuum step of a blank, which is the same stack with a layer of HfO₂, less this stack's.", "check_against_measurements": "This method missed its check: for six elements, differences between mean shifts were 0.32 V off, where 0.25 was allowed and predicting no change gives 0.44. That supports a large change's direction, and not its size. The other quantities are unchecked. No measured shift was compared for B. No measured shift was compared for Ca.", "limits": "There is no silicon channel, gate metal or fixed charge, and the layer was put at the interface by hand. The potentials have no explicit long-range electrostatics. PET-MAD's energies favour large dipoles more than r²SCAN's do, so it probably exaggerates differences between layers. The slab's free faces can set its gap. The melt's height is fixed by an assumed volume for each oxide, which the added thickness mostly repeats.", "note": "This is one small glass. Its step scatters from glass to glass by 0.6 to 1.2 V, depending on the layer, so only the mean of many is a prediction. A state's shares are as the DFT code divides it among the atoms, and another division would give other shares.", "zero_of_the_shifts": "The blank only adds HfO₂ to HfO₂, which should shift nothing, yet its vacuum step lies 0.26 ± 0.05 V from that of the stack with no layer, for an unknown cause. So the zero of these shifts is unsure by about that much, and those from the blank were mostly more negative than the measured ones.", "threshold_shift_of_all_cells_V": {"mean": -0.657, "standard_error": 0.076, "cells": 128, "mean_from_the_stack_with_no_layer": -0.392}, "r2SCAN": {"vacuum_step_hafnia_less_silica_eV": 0.593, "slab_gap_eV": 3.831, "highest_filled_state_shares": {"Si": 0.0, "O": 0.95, "Hf": 0.05, "Ca": 0.0, "B": 0.0}, "lowest_empty_state_shares": {"Si": 0.23, "O": 0.71, "Hf": 0.01, "Ca": 0.05, "B": 0.0}, "threshold_shift_V": -2.101, "largest_force_left_eV_per_angstrom": 0.103, "dopants": {"B": {"effective_coordination_number": 2.86, "oxygen_bond_angstrom": 1.366, "share_of_its_oxygens_on_Si": 0.17, "share_of_its_oxygens_on_Hf": 0.75}, "Ca": {"effective_coordination_number": 4.7, "oxygen_bond_angstrom": 2.326, "share_of_its_oxygens_on_Si": 0.44, "share_of_its_oxygens_on_Hf": 0.61}}, "Si_O_Si_bridges": 42, "oxygens_on_one_Si": 12, "O_O_bonds": 0}, "structure_from_the_learned_potentials": {"cell_angstrom": [10.5, 10.5, 29.0], "elements": "Si O O O O O O Si O Si O O Si O Si Si O O O O O O O Si O Si Si Si O Si O O Si O Si O O O Si Si O O O O O O Si Si O O O O O O Si Si O O O O O Si Si O O O O Si O Si O Si O Hf Hf O Hf Hf Hf O O Hf Hf O O Hf Hf O Hf O O O O O O O Hf O Hf Hf O O O Hf O O O O O O Hf O O Hf O O O Hf O O O Hf O O O Hf O Hf O O O O O O O Hf Hf O Hf Hf O O O O O O Ca B Ca O O B O O O O O Ca B Ca B O", "tags": "000101010101000101100110101010011100000101101001111000110010110010111110122221212221221211212122211112212211221111111222222112211121212112212111111111111111111111", "positions_angstrom": [[4.192, 7.309, 6.437], [10.113, 2.678, 7.113], [5.676, 0.878, 5.315], [4.265, 4.742, 12.486], [7.445, 2.252, 6.821], [4.125, 0.45, 11.633], [2.158, 2.069, 6.592], [5.758, 0.366, 11.822], [2.629, 6.923, 6.21], [4.414, 3.891, 13.914], [1.363, 6.406, 8.538], [2.354, 5.292, 10.743], [7.486, 5.762, 8.772], [6.693, 7.176, 8.658], [5.198, 10.013, 6.134], [8.151, 0.352, 9.923], [8.448, 8.192, 6.571], [7.636, 5.031, 10.195], [2.549, 8.424, 13.466], [10.499, 6.681, 6.17], [5.989, 3.708, 5.447], [3.99, 3.408, 10.092], [1.902, 7.782, 10.94], [3.377, 1.341, 7.387], [1.465, 10.394, 11.324], [1.363, 6.176, 6.91], [10.492, 10.351, 11.987], [5.959, 2.256, 6.198], [6.099, 1.339, 13.03], [1.162, 3.162, 7.273], [6.44, 9.789, 7.156], [9.868, 4.181, 11.743], [1.382, 6.42, 10.137], [10.477, 8.842, 12.633], [8.837, 1.728, 7.418], [5.156, 6.067, 6.078], [8.263, 9.516, 8.974], [6.666, 4.734, 7.818], [5.213, 7.354, 9.275], [10.11, 5.772, 12.126], [4.788, 8.552, 5.531], [1.078, 2.695, 15.235], [4.768, 5.937, 9.983], [4.737, 2.256, 7.298], [6.645, 0.657, 10.473], [1.644, 3.34, 8.829], [6.424, 5.077, 6.224], [6.985, 2.575, 13.548], [9.166, 0.098, 11.131], [4.014, 4.887, 15.211], [8.795, 9.959, 15.397], [8.926, 6.031, 8.088], [8.643, 1.626, 9.026], [3.774, 10.405, 6.804], [4.185, 4.802, 16.916], [8.252, 4.562, 11.619], [4.245, 7.67, 8.035], [7.83, 5.786, 5.723], [5.1, 8.505, 10.395], [1.404, 4.589, 6.587], [9.543, 7.747, 16.252], [1.341, 7.94, 12.569], [8.938, 6.659, 6.578], [8.978, 0.225, 6.806], [3.55, 2.582, 13.724], [2.813, 1.052, 8.885], [10.354, 6.368, 10.616], [2.601, 2.552, 9.858], [1.949, 2.405, 11.28], [3.92, 4.858, 10.878], [7.425, 3.34, 12.187], [8.029, 9.513, 7.363], [0.454, 9.675, 16.11], [9.527, 1.472, 23.258], [4.279, 9.305, 22.157], [0.781, 7.866, 23.682], [6.028, 1.47, 23.259], [0.121, 1.002, 15.102], [9.527, 6.721, 23.257], [7.365, 2.773, 17.405], [2.529, 8.189, 21.865], [7.777, 9.308, 22.16], [2.529, 6.718, 23.254], [8.072, 2.012, 14.562], [0.775, 5.426, 23.624], [0.778, 4.055, 22.156], [9.401, 5.918, 19.624], [7.773, 5.428, 23.63], [2.359, 3.778, 19.062], [0.807, 9.673, 19.921], [7.779, 2.62, 23.684], [2.85, 9.956, 17.582], [6.029, 2.941, 21.869], [2.102, 0.374, 14.581], [7.78, 7.869, 23.685], [4.278, 7.866, 23.683], [7.777, 4.058, 22.158], [4.323, 4.182, 19.955], [2.572, 9.311, 15.79], [7.654, 1.02, 16.361], [7.761, 9.47, 20.156], [2.528, 2.938, 21.863], [4.276, 2.617, 23.683], [2.517, 1.2, 12.764], [7.773, 0.179, 23.633], [9.516, 0.219, 21.673], [9.577, 1.72, 16.696], [2.083, 7.433, 15.983], [0.781, 2.617, 23.682], [2.524, 0.214, 21.672], [9.307, 3.156, 18.15], [0.35, 6.982, 18.837], [4.383, 9.425, 19.962], [5.933, 3.332, 18.869], [0.118, 1.036, 13.081], [4.36, 3.287, 17.447], [5.536, 5.539, 17.489], [0.779, 9.305, 22.156], [9.527, 8.193, 21.869], [6.024, 0.218, 21.673], [0.775, 0.176, 23.626], [4.278, 4.056, 22.156], [2.525, 5.464, 21.671], [0.646, 4.952, 15.683], [5.724, 1.478, 19.252], [6.028, 6.718, 23.258], [6.022, 5.467, 21.671], [6.198, 10.111, 19.081], [9.75, 1.803, 19.476], [0.643, 4.281, 19.977], [4.279, 0.175, 23.628], [2.508, 1.846, 19.238], [6.029, 8.191, 21.869], [8.095, 10.478, 18.042], [9.516, 5.468, 21.672], [0.648, 6.491, 16.928], [9.474, 10.442, 19.572], [9.528, 2.942, 21.869], [2.528, 1.469, 23.256], [2.632, 10.456, 19.462], [4.278, 5.424, 23.627], [9.282, 5.193, 17.71], [7.819, 4.013, 19.766], [0.888, 3.442, 17.5], [4.613, 8.77, 15.649], [7.737, 6.857, 19.317], [3.062, 9.601, 10.093], [5.549, 8.277, 11.811], [5.54, 6.661, 19.713], [6.156, 9.383, 12.325], [2.805, 5.327, 17.642], [9.707, 9.066, 15.929], [5.834, 0.056, 16.738], [5.292, 7.183, 12.435], [5.97, 3.616, 14.282], [0.787, 6.438, 13.006], [5.87, 8.46, 17.72], [7.52, 6.708, 17.115], [5.415, 9.234, 16.66], [4.093, 7.008, 14.224], [0.899, 3.703, 16.115], [8.514, 5.96, 12.506]]}, "structure_after_r2SCAN": {"cell_angstrom": [10.5, 10.5, 29.0], "elements": "Si O O O O O O Si O Si O O Si O Si Si O O O O O O O Si O Si Si Si O Si O O Si O Si O O O Si Si O O O O O O Si Si O O O O O O Si Si O O O O O Si Si O O O O Si O Si O Si O Hf Hf O Hf Hf Hf O O Hf Hf O O Hf Hf O Hf O O O O O O O Hf O Hf Hf O O O Hf O O O O O O Hf O O Hf O O O Hf O O O Hf O O O Hf O Hf O O O O O O O Hf Hf O Hf Hf O O O O O O Ca B Ca O O B O O O O O Ca B Ca B O", "tags": "000101010101000101100110101010011100000101101001111000110010110010111110122221212221221211212122211112212211221111111222222112211121212112212111111111111111111111", "positions_angstrom": [[4.192, 7.309, 6.437], [10.113, 2.678, 7.113], [5.676, 0.878, 5.315], [4.36, 4.637, 12.386], [7.445, 2.252, 6.821], [4.068, 0.366, 11.63], [2.158, 2.069, 6.592], [5.7, 0.286, 11.772], [2.629, 6.923, 6.21], [4.404, 3.798, 13.817], [1.363, 6.406, 8.538], [2.408, 5.3, 10.729], [7.486, 5.762, 8.772], [6.693, 7.176, 8.658], [5.198, 10.013, 6.134], [8.046, 0.367, 9.891], [8.448, 8.192, 6.571], [7.686, 5.07, 10.198], [2.323, 8.763, 13.331], [10.499, 6.681, 6.17], [5.989, 3.708, 5.447], [3.992, 3.385, 10.013], [1.875, 7.794, 10.873], [3.377, 1.341, 7.387], [1.294, 10.385, 11.064], [1.363, 6.176, 6.91], [10.378, 10.368, 11.827], [5.959, 2.256, 6.198], [6.187, 1.286, 12.897], [1.162, 3.162, 7.273], [6.44, 9.789, 7.156], [9.878, 4.191, 11.832], [1.398, 6.394, 10.135], [10.288, 8.828, 12.389], [8.837, 1.728, 7.418], [5.156, 6.067, 6.078], [8.263, 9.516, 8.974], [6.666, 4.734, 7.818], [5.213, 7.354, 9.275], [10.141, 5.787, 12.172], [4.788, 8.552, 5.531], [0.758, 2.883, 14.952], [4.826, 5.902, 9.939], [4.737, 2.256, 7.298], [6.501, 0.579, 10.352], [1.644, 3.34, 8.829], [6.424, 5.077, 6.224], [7.011, 2.543, 13.448], [8.961, 0.202, 11.175], [3.942, 4.839, 15.04], [8.629, 10.064, 15.204], [8.926, 6.031, 8.088], [8.643, 1.626, 9.026], [3.774, 10.405, 6.804], [4.087, 4.765, 16.743], [8.275, 4.603, 11.636], [4.245, 7.67, 8.035], [7.83, 5.786, 5.723], [5.018, 8.486, 10.382], [1.404, 4.589, 6.587], [9.283, 7.865, 16.109], [1.222, 8.072, 12.426], [8.938, 6.659, 6.578], [8.978, 0.225, 6.806], [3.519, 2.503, 13.608], [2.813, 1.052, 8.885], [10.381, 6.304, 10.626], [2.597, 2.533, 9.858], [1.966, 2.371, 11.279], [3.964, 4.823, 10.82], [7.383, 3.4, 12.127], [8.029, 9.513, 7.363], [0.244, 9.762, 16.009], [9.278, 1.421, 23.05], [4.03, 9.254, 21.949], [0.531, 7.815, 23.473], [5.779, 1.419, 23.05], [-0.11, 1.131, 14.989], [9.278, 6.67, 23.049], [7.235, 2.828, 17.263], [2.28, 8.138, 21.656], [7.528, 9.257, 21.952], [2.279, 6.667, 23.046], [8.181, 2.055, 14.413], [0.525, 5.375, 23.415], [0.529, 4.004, 21.947], [9.051, 5.972, 19.457], [7.524, 5.377, 23.422], [2.106, 3.828, 18.851], [0.566, 9.715, 19.673], [7.53, 2.569, 23.476], [2.749, 9.977, 17.473], [5.779, 2.89, 21.661], [1.95, 0.588, 14.67], [7.53, 7.819, 23.476], [4.028, 7.816, 23.475], [7.527, 4.007, 21.95], [4.095, 4.154, 19.729], [2.337, 9.4, 15.71], [7.457, 1.07, 16.225], [7.566, 9.442, 19.959], [2.279, 2.887, 21.655], [4.027, 2.566, 23.474], [2.422, 1.097, 12.768], [7.524, 0.128, 23.425], [9.267, 0.168, 21.465], [9.458, 1.723, 16.661], [1.782, 7.502, 15.83], [0.531, 2.566, 23.474], [2.274, 0.163, 21.464], [9.174, 3.225, 18.019], [0.064, 7.006, 18.712], [4.108, 9.39, 19.8], [5.77, 3.293, 18.691], [0.146, 0.977, 12.955], [4.331, 3.244, 17.196], [5.378, 5.574, 17.332], [0.529, 9.254, 21.948], [9.277, 8.142, 21.661], [5.774, 0.167, 21.464], [0.525, 0.125, 23.417], [4.029, 4.005, 21.948], [2.275, 5.413, 21.463], [0.335, 5.136, 15.417], [5.518, 1.418, 18.982], [5.779, 6.667, 23.049], [5.773, 5.416, 21.463], [5.936, 10.045, 19.027], [9.396, 1.825, 19.343], [0.341, 4.217, 19.728], [4.029, 0.124, 23.42], [2.221, 1.894, 18.973], [5.78, 8.14, 21.661], [7.79, 10.477, 17.843], [9.266, 5.417, 21.464], [0.295, 6.591, 16.78], [9.224, 10.466, 19.35], [9.278, 2.892, 21.661], [2.279, 1.418, 23.047], [2.385, 10.509, 19.306], [4.028, 5.374, 23.419], [9.006, 5.295, 17.523], [7.598, 4.072, 19.616], [0.666, 3.642, 17.228], [4.311, 8.769, 15.426], [7.397, 6.918, 19.127], [3.01, 9.588, 10.02], [5.333, 8.263, 11.849], [5.206, 6.548, 19.537], [6.09, 9.302, 12.301], [2.705, 5.286, 17.436], [9.501, 9.177, 15.776], [5.694, 0.123, 16.048], [4.842, 7.255, 12.469], [5.937, 3.47, 14.242], [0.837, 6.541, 12.972], [5.642, 8.7, 17.436], [7.237, 6.873, 16.93], [5.206, 9.368, 16.29], [3.545, 6.968, 14.208], [0.618, 3.889, 15.832], [8.538, 6.005, 12.514]]}, "run_times": ["melt and quench of 2 cells with the learned potential PET-MAD, 64 runs (162 atoms): 2,116 to 6,489 s each on 4 vCPUs (AMD EPYC, Intel Xeon).", "r²SCAN relaxation, 128 runs (162 atoms): 113 to 1,052 s each on 16 vCPUs (AMD EPYC, Intel Xeon).", "HSE06 single point, 4 runs (162 atoms): 430 to 796 s each on 16 vCPUs (AMD EPYC, Intel Xeon)."]}